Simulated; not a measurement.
{"formula": "Cu3(SeO3)2F2", "space_group": "C2/m", "property": "band gap", "method": {"name": "HSE06, without phonons or spin–orbit coupling", "program": "dft", "known_error": "In our tests on nine magnetic oxides of copper, HSE06's gap was always wider than the measured one, by 1.4 eV on average."}, "notes": ["Whether the gap is direct is judged in the zone of the magnetic cell, which is twice as large as the crystal's primitive cell and folds its bands.", "Excitations within a partly filled d shell can absorb light far below this gap.", "The remaining notes are on the crystal's structure and ground state.", "r²SCAN binds monovalent Cu in oxides too weakly against divalent Cu and the metal, by about 0.1 eV for each Cu atom in our test against measurement. So it makes Cu₂O unstable against CuO and Cu, though the real one is stable.", "r²SCAN+rVV10 can choose the wrong magnetic order, or give one to a crystal that really has none."], "values": {"band_gap_eV": 3.73, "gap_type": "direct", "least_direct_gap_eV": 3.73, "sizes_of_the_largest_moments_within_atomic_spheres_μB": {"Cu": 0.78}}, "structure": {"cell": {"a": 8.665, "b": 6.171, "c": 6.677, "beta": 109.04}, "sites": [["Cu", "2a", 0, 0, 0], ["Cu", "4i", 0.4583, 0, 0.2387], ["Se", "4i", 0.1587, 0, 0.6939], ["O", "4i", 0.3513, 0, 0.8562], ["O", "8j", 0.0674, 0.1916, 0.8134], ["F", "4i", 0.3151, 0, 0.393]], "relaxed_in": "r²SCAN+rVV10", "starting_structure": "a calculated one, made by putting other elements into a structure from the Materials Project or the Crystallography Open Database and relaxing it with the learned potential PET-OMat"}, "ground_state": {"method": "r²SCAN+rVV10", "program": "dft", "energy_above_hull_meV_per_atom": 61, "band_gap_eV": 1.42, "magnetic_order": "antiferromagnetic"}, "run_times": {"this_property": ["HSE06 single point with band energies (26 atoms, 30 k-points, bands at 5 k-points, spin-polarised): 79 s on 16 vCPUs (AMD EPYC)."]}}